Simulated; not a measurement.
{"formula": "K3PbPu3S8", "space_group": "R-3m", "property": "Bader charges", "method": {"name": "r²SCAN+rVV10, with Bader's analysis of the density", "program": "our DFT code", "known_error": "In our tests on over 100 crystals, our DFT code's and VASP's mean charges of an element differed by 0.01 e in the median, and by about 0.3 e at most, in perchlorates, where our DFT code's match a calculation with all the electrons."}, "notes": ["Sites are numbered by element in the order of the structure's list, and are given only where an element's atoms differ by 0.05 e or more.", "A Bader charge is not an oxidation state: in a salt it's usually smaller, and in an alloy it also counts how the atoms share the space.", "Our own script averages the atoms' charges, and gives any maximum of the density on a bond between two like atoms of a non-metal or metalloid to those atoms.", "Electrons between the atoms, as in an electride, count as an atom's unless the density has a maximum there.", "The values leave out spin–orbit coupling.", "The remaining notes are on the crystal's structure and ground state.", "A partly filled 5f shell has several states in r²SCAN, and a calculation can end in one that is up to 0.1 eV per atom above the lowest, with another gap and another ranking of the magnetic orders.", "r²SCAN puts the filled 5f levels of plutonium too high and the empty ones too low, which can close a gap, and then makes its magnetic order unreliable.", "r²SCAN+rVV10 can give a metal moments that are too large, or that the real one lacks, and can choose the wrong order."], "caution": "The crystal's structure or ground state is in some doubt; see the notes after the results.", "structure": {"cell": {"a": 8.201, "c": 21.528}, "sites": [["K", "9d", 0.5, 0, 0.5], ["Pb", "3a", 0, 0, 0], ["Pu", "9e", 0.5, 0, 0], ["S", "6c", 0, 0, 0.2655], ["S", "18h", 0.1549, 0.8451, 0.5985]], "relaxed_in": "r²SCAN+rVV10", "starting_structure": "a calculated one from the Alexandria database"}, "values": {"mean_charges_e": {"K": 0.82, "Pb": 1.01, "Pu": 1.94, "S": -1.16}, "charges_of_unlike_sites_e": {"S1": -1.24, "S2": -1.13}, "mean_basin_volumes_Å3": {"K": 21.7, "Pb": 24.4, "Pu": 19.6, "S": 33.3}}, "ground_state": {"method": "r²SCAN+rVV10", "program": "our DFT code", "energy_above_hull_meV_per_atom": 44, "magnetic_order": "ferrimagnetic", "kind_of_order_is_decided_in_this_method": false}, "notes_on_the_results": {"notes": ["The remaining notes are on the crystal's structure and ground state.", "The ground state's moments on plutonium are the spins alone, without the orbital moments that spin–orbit coupling brings. The real moments on plutonium, and their order, may be quite different, or they may vanish.", "The magnetic order is undecided, since the lowest states are too close to rank with confidence.", "In its magnetic order, a distortion shifts atoms by up to 0.01 Å, which is averaged out in the structure that is given."]}, "run_times": {"this_property": ["Our DFT code, r²SCAN+rVV10 single point with Bader charges (15 atoms, 6×6×6 k-mesh, spin-polarised): 4.0 min on 16 vCPUs (Intel Xeon)."]}}